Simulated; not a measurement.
{"conductor": "Mo (bcc)", "boundary": "Σ43 (556)[1-10] symmetric tilt boundary", "disorientation_deg": 60.8, "series": ["The resistance of grain boundaries in Mo (bcc): symmetric tilt about [1-10]", "The resistance of the Σ43 (556)[1-10] symmetric tilt boundary in cubic conductors"], "method": "Landauer transmission at zero bias between two semi-infinite perfect crystals, from plane-wave PAW DFT in our DFT code, in r²SCAN, PBEsol and LAK (the meta-GGA of Lebeda, Aschebrock and Kümmel), all on one structure. The junction's potential comes from a slab of 143 atoms, with about 15 Å or more of each crystal, k-points that span 38 Å or more, a Gaussian smearing of 0.1 eV and no search for lower electronic states. The program then solved that slab again with Fermi–Dirac occupations at 300 K, on k-points that it chose for an error of 1% in the resistance (120 inequivalent ones in r²SCAN, where the table of runs counts the first run's). Each crystal's potential comes from a bulk run of its own. The plane waves fade out smoothly around 450 eV in r²SCAN, 300 eV in PBEsol and 570 eV in LAK. The conductance per area, G, is averaged over the electrons' energies at 300 K, with the atoms at rest, and is summed over 362 inequivalent k-points in r²SCAN, which the program refined. With G₁ and G₂ the perfect crystals' ballistic conductances, the specific resistance is 1/G − (1/G₁ + 1/G₂)/2, a formula that takes the arriving electrons' directions to be randomised. 1 fΩ m² is 10⁻¹⁵ Ω m².", "structure_found_by": "The clean boundary is flat, ordered and at 0 K. 2,016 trials on interatomic potentials, ranked by the learned potential PET-MAD, proposed its forms. r²SCAN relaxed the best in a periodic bicrystal, whose boundaries are about 13 Å apart, and this is the lowest that ended soundly, or the simplest that ties with it. It was then set between two perfect crystals at r²SCAN's lattice, which were held at the offset of that bicrystal's grains, and r²SCAN relaxed the 19 Å between them again, in a slab with about 7 Å or more of each.", "tests": "On 15 ordered grain boundaries in 11 conductors, 25 Å of each crystal in the slab changed the resistance by at most 0.5%. Relaxing a region about 10 Å thicker around each of those boundaries changed its resistance by at most 2%. As a second code, SIESTA with TBtrans repeated 200 of our smaller ordered boundaries in PBEsol, on the same structures and by the same formula. Of those, 95 had a guest, and 183 were drawn at random. It gave no result on 2 more. Our DFT code's whole resistance differed from SIESTA's by a median 1.3%, and by at most 20%.", "lab_check": "This method missed its lab check. As a share of what measured polycrystals show for each boundary crossed, which is itself uncertain by up to twofold, the median resistance of clean coincidence boundaries was about 90% in Al, 20% in Cu and 20% in Ni. Against less certain measurements it was about 50% in Au and 80% in Mo. Aluminium's coherent twin resisted 9 times as much as in its one measurement, in each of two programs. Earlier studies by this method missed too, as real boundaries in bulk metals resisted more than the calculated ones.", "doubts": ["Some of these results are doubtful; see the notes after them."], "results": {"r²SCAN": {"specific_resistance_fOhm_m2": 0.703, "conductance_per_fOhm_m2": 0.6538, "perfect_crystal's_ballistic_conductance_per_fOhm_m2": 1.21, "percent_of_channels_reflected": 45.9, "program's_estimate_of_the_k_sum's_error_in_the_conductance_percent": 0.7}, "PBEsol": {"specific_resistance_fOhm_m2": 0.672, "conductance_per_fOhm_m2": 0.6805, "perfect_crystal's_ballistic_conductance_per_fOhm_m2": 1.25, "percent_of_channels_reflected": 45.7, "program's_estimate_of_the_k_sum's_error_in_the_conductance_percent": 0.7}, "LAK": {"specific_resistance_fOhm_m2": 0.742, "conductance_per_fOhm_m2": 0.624, "perfect_crystal's_ballistic_conductance_per_fOhm_m2": 1.16, "percent_of_channels_reflected": 46.3, "program's_estimate_of_the_k_sum's_error_in_the_conductance_percent": 0.7}}, "range_across_methods_as_percent_of_their_mean": 10.0, "resistivity_that_one_such_boundary_across_a_line_every_10_nm_would_add_uOhm_cm": {"r²SCAN": 7.03, "PBEsol": 6.72, "LAK": 7.42}, "copper_calculated_likewise": {"boundary": "Σ5 (210)[001] symmetric tilt boundary", "specific_resistance_fOhm_m2": {"r²SCAN": 0.142, "PBEsol": 0.14, "LAK": 0.146}, "this_boundary's_over_that": {"r²SCAN": 5.0, "PBEsol": 4.8, "LAK": 5.1}}, "the_boundary": {"about": "In r²SCAN, for the clean boundary in the periodic bicrystal. A bond joins atoms within 3.8 Å. An atom is disturbed if its neighbours lie, as a root mean square, over a tenth of the shortest bond from their places in either grain.", "lattice_constants_A": [3.151, 3.151, 3.151], "energy_J_m2": 2.078, "excess_volume_A3_per_A2": 0.25, "repeat's_area_A2": 46.0, "the_boundary's_plane_is": "no mirror or glide plane", "disturbed_atoms_per_nm2": 30.4, "net_bonds_missing_per_nm2": 17.4, "shortest_distances_A": {"bicrystal": {"Mo–Mo": 2.42}, "bulk": {"Mo–Mo": 2.73}}}, "its_electrons": {"method": "r²SCAN", "percent_reflected_at_0.15_eV_below_the_Fermi_level_at_it_and_0.15_eV_above": [44, 46, 48], "least_and_most_Bader_charge_e": {"between_the_crystals": {"Mo": [-0.22, 0.13]}, "in_the_lower_crystal": {"Mo": 0.01}}}, "structure": {"repeat_in_the_plane_A": [[4.4559, 0.0, 0.0], [0.0, 10.3305, 0.0]], "lower_crystal": {"fills_the_heights_below_A": 3.372, "vectors_A": [[-4.4559, 0.0, 0.0], [0.0, -10.3305, 0.0], [2.2279, -3.8439, 0.3398]], "atoms_A": [["Mo", 0.0, 1.469, 6.26]]}, "atoms_between_A": [["Mo", 0.0, 1.238, 3.546], ["Mo", 2.228, 7.718, 3.879], ["Mo", 0.0, 3.873, 4.227], ["Mo", 2.228, 0.03, 4.563], ["Mo", 0.0, 6.516, 4.894], ["Mo", 2.228, 2.67, 5.237], ["Mo", 0.0, 9.159, 5.577], ["Mo", 2.228, 5.314, 5.913], ["Mo", 0.0, 1.47, 6.261], ["Mo", 2.228, 7.963, 6.591], ["Mo", 0.0, 4.105, 6.938], ["Mo", 2.228, 0.283, 7.279], ["Mo", 0.0, 6.764, 7.621], ["Mo", 2.228, 2.907, 7.976], ["Mo", 0.0, 9.403, 8.297], ["Mo", 2.228, 5.545, 8.595], ["Mo", 0.0, 1.721, 9.017], ["Mo", 2.228, 8.216, 9.303], ["Mo", 0.0, 4.327, 9.663], ["Mo", 2.228, 0.494, 9.977], ["Mo", 0.0, 7.035, 10.339], ["Mo", 2.228, 3.169, 10.773], ["Mo", 0.0, 9.593, 10.978], ["Mo", 2.228, 5.865, 11.127], ["Mo", 0.0, 1.92, 11.793], ["Mo", 2.228, 8.306, 12.272], ["Mo", 0.0, 4.487, 12.33], ["Mo", 2.228, 0.643, 12.481], ["Mo", 2.228, 5.511, 13.53], ["Mo", 0.0, 9.379, 13.661], ["Mo", 2.228, 2.908, 13.85], ["Mo", 0.0, 6.801, 14.255], ["Mo", 2.228, 0.146, 14.854], ["Mo", 0.0, 4.008, 14.977], ["Mo", 2.228, 7.885, 15.337], ["Mo", 0.0, 1.431, 15.65], ["Mo", 2.228, 5.256, 16.038], ["Mo", 0.0, 9.086, 16.385], ["Mo", 2.228, 2.598, 16.682], ["Mo", 0.0, 6.446, 17.024], ["Mo", 2.228, 10.29, 17.416], ["Mo", 0.0, 3.805, 17.701], ["Mo", 2.228, 7.647, 18.073], ["Mo", 0.0, 1.176, 18.396], ["Mo", 2.228, 5.004, 18.741], ["Mo", 0.0, 8.844, 19.085], ["Mo", 2.228, 2.367, 19.419], ["Mo", 0.0, 6.208, 19.759], ["Mo", 2.228, 10.064, 20.112], ["Mo", 0.0, 3.569, 20.44], ["Mo", 2.228, 7.412, 20.786], ["Mo", 0.0, 0.928, 21.121], ["Mo", 2.228, 4.775, 21.449], ["Mo", 0.0, 8.622, 21.794], ["Mo", 2.228, 2.142, 22.137]], "upper_crystal": {"fills_the_heights_above_A": 22.305, "vectors_A": [[4.4559, 0.0, 0.0], [0.0, 10.3305, 0.0], [-2.2279, 3.8439, 0.3398]], "atoms_A": [["Mo", 0.0, 8.861, 19.078]]}}, "notes_on_the_results": {"doubts": ["In the transmission's longer slab r²SCAN leaves a force of 0.11 eV/Å on a relaxed atom."]}, "run_times": ["r²SCAN relaxation between two leads, in our DFT code (97 atoms): 16 s on one H200.", "r²SCAN transmission in our DFT code (143 atoms): 331 s on one H200.", "PBEsol transmission in our DFT code (143 atoms): 208 s on one H200.", "LAK transmission in our DFT code (143 atoms): 435 s on one H200."]}